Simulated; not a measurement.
{"material": "amorphous Ta₅₇Ti₃₃Si₁₀ oxide", "family": "optical oxide films and glasses", "design": {"base": "Ta", "second": "Ti", "second_percent": 33, "third": "Si", "third_percent": 10, "fourth": null, "fourth_percent": 0}, "nominal_atomic_percent": {"O": 69.56, "Si": 3.04, "Ta": 17.35, "Ti": 10.05}, "method": "One cell of this glass, which learned potentials quenched from the melt and DFT then relaxed. One cell's values scatter about the glass's. Springs kept the hot anions from pairing. So fast a quench leaves more disorder than a real glass has, and the composition may really crystallise or unmix. VASP then calculated the cells in r²SCAN+rVV10 at one k-point, without spin. A cell counts as relaxed if no force is over 0.15 eV/Å. A learned potential proposes how the ions follow a strain or a field, and directions in which it slides are pinned. That can leave one cell's modulus a fifth too high. The moduli are Voigt's averages, an upper bound. Neighbours are counted within 1.32 times the cation's usual distance to its three nearest anions, and their means are over the cations. The mean bond length averages each kind of bond's median. The formation energy is from the elements' crystals and molecules, whose runs had their own cutoff and k-meshes, with no correction. The electrons' responses are plain r²SCAN's. The spectrum is of independent electrons on a finer mesh, with the empty bands raised by HSE06's shift. Tauc's line is fitted where α is 30,000 to 200,000 per cm, and no gap is given where it ends well below the cells' lowest transitions. The index is at 633 nm, from ε∞ in a finite field, with that spectrum's dispersion.", "check_against_measurements": {"summary": "Against measurements on dense films and bulk glasses of oxides and oxynitrides, this method's mean error, and its root-mean-square error in a change, were: density 1% low and 5% (45 cases); Young's modulus 18% low and 21% (29 cases); index 1% high and 3% (34 cases); dielectric constant κ 3% low and 37% (76 cases); Tauc gap 13% low and 23% (31 cases, and 1 with no value). Over amorphous materials of all sorts, they were 1% high and 2% for 50 bond lengths, and 1% high and 13% for 53 coordination numbers. No formation energy or thermal conductivity was compared.", "properties": {"density": {"bar": "met", "least_change_taken_as_resolved": "12%"}, "Young's modulus": {"bar": "missed, with an error in a change of 21% (23% among films), against a bar of 11% and 64% for predicting no change", "least_change_taken_as_resolved": "26%"}, "refractive index": {"bar": "missed, with an error in a change of 4.1% among films, against a bar of 3.5% and 19% for predicting no change", "least_change_taken_as_resolved": "7%"}, "dielectric constant κ": {"bar": "missed, with an error in a change of 37% (45% among films), against a bar of 15% and 90% for predicting no change", "least_change_taken_as_resolved": "57%"}, "Tauc gap": {"bar": "missed, with an error in a change of 23%, against a bar of 9% and 39% for predicting no change", "least_change_taken_as_resolved": "26%"}, "mean bond length": {"bar": "missed, with an error in a change of 2.7% among films, against a bar of 2% and 22% for predicting no change", "least_change_taken_as_resolved": "4%"}, "mean coordination number": {"bar": "missed, with an error in a change of 13% (15% among films), against a bar of 10% and 69% for predicting no change", "least_change_taken_as_resolved": "17%"}}}, "atoms_in_the_cell": {"O": 68, "Si": 3, "Ta": 16, "Ti": 11}, "density_g_per_cm3": 5.851, "youngs_modulus_gpa": 104.316, "mean_coordination": 5.3, "mean_bond_length_angstrom": 1.892, "formation_energy_ev_per_atom": -3.109, "static_dielectric_constant": 17.38, "refractive_index": 2.127, "tauc_gap_ev": 4.434, "bulk_modulus_gpa": 75.101, "shear_modulus_gpa": 41.118, "electronic_dielectric_constant": 4.327, "hse06_gap_between_levels_at_gamma_ev": 4.364, "failures": [], "structure_from_the_learned_potential": {"cubic_cell_side_angstrom": 11.004, "positions_angstrom": {"O": [[9.682, 10.24, 0.242], [9.444, 6.652, 8.679], [10.794, 6.732, 2.557], [9.922, 9.26, 2.418], [5.61, 5.473, 7.08], [8.58, 0.764, 2.456], [2.578, 1.896, 0.099], [7.387, 9.131, 3.169], [3.051, 8.529, 10.268], [8.826, 7.574, 0.443], [2.459, 7.151, 8.296], [4.796, 9.356, 1.042], [6.12, 5.46, 1.339], [8.43, 2.502, 7.341], [9.547, 4.956, 0.442], [10.757, 9.911, 4.716], [4.629, 3.553, 10.868], [9.141, 5.131, 6.156], [9.304, 2.377, 5.096], [5.487, 8.507, 5.165], [1.549, 2.023, 8.54], [0.482, 0.629, 1.702], [7.477, 7.326, 6.765], [3.58, 3.918, 7.896], [5.22, 0.051, 4.577], [4.401, 6.039, 10.028], [9.955, 10.936, 8.452], [7.122, 10.373, 0.269], [8.07, 9.11, 9.123], [5.056, 0.921, 0.61], [3.477, 2.656, 5.432], [4.937, 10.206, 9.55], [6.605, 6.399, 3.885], [5.797, 1.76, 6.44], [2.068, 10.097, 8.121], [1.279, 9.251, 1.234], [2.981, 6.842, 1.176], [0.362, 0.715, 6.575], [2.438, 3.405, 2.024], [0.712, 3.325, 6.142], [6.786, 6.438, 9.256], [5.11, 7.892, 7.989], [0.914, 10.891, 10.283], [3.042, 8.523, 6.362], [7.079, 0.552, 8.598], [5.334, 3.161, 2.568], [0.301, 6.228, 6.844], [1.112, 1.883, 3.777], [8.34, 10.844, 6.015], [3.323, 9.012, 3.298], [10.16, 3.868, 8.581], [5.535, 3.985, 4.821], [4.506, 10.331, 7.09], [2.163, 4.623, 9.989], [0.049, 2.934, 0.068], [4.313, 1.744, 8.9], [7.458, 4.027, 10.104], [0.69, 6.796, 10.722], [10.218, 8.639, 6.982], [7.024, 1.866, 4.226], [2.621, 0.062, 5.301], [7.916, 4.018, 2.971], [9.103, 7.59, 4.819], [8.806, 1.703, 10.401], [3.804, 1.295, 2.999], [3.06, 5.609, 5.643], [10.272, 3.144, 2.588], [1.193, 7.604, 4.695]], "Si": [[5.481, 10.468, 0.08], [6.251, 6.818, 7.705], [0.262, 10.424, 0.672]], "Ta": [[2.511, 6.489, 10.173], [5.865, 4.976, 10.612], [2.879, 2.903, 9.475], [9.366, 3.506, 10.222], [4.301, 4.373, 6.276], [8.504, 10.95, 9.67], [3.993, 2.312, 1.412], [0.794, 2.482, 1.738], [9.903, 3.571, 6.665], [5.089, 1.949, 4.312], [1.897, 6.948, 6.299], [3.625, 9.008, 8.408], [1.655, 1.717, 5.437], [10.551, 8.188, 3.833], [3.072, 8.647, 1.422], [3.962, 9.72, 5.005]], "Ti": [[5.353, 0.669, 7.988], [9.5, 6.95, 6.885], [8.292, 7.496, 9.734], [8.77, 2.403, 3.32], [10.299, 6.53, 0.847], [7.68, 1.515, 6.028], [10.08, 10.322, 6.313], [6.366, 4.764, 3.126], [8.351, 10.075, 1.917], [0.854, 0.309, 8.555], [7.082, 7.956, 4.588]]}}, "structure_relaxed_by_dft": {"cubic_cell_side_angstrom": 10.924, "positions_angstrom": {"O": [[9.523, 10.205, 0.179], [9.431, 6.837, 8.5], [10.345, 6.649, 2.599], [10.159, 9.328, 2.131], [5.509, 5.343, 6.968], [8.529, 0.824, 2.467], [2.432, 1.891, 0.187], [7.638, 9.044, 3.115], [3.094, 8.43, 10.238], [8.704, 7.624, 0.385], [2.237, 7.165, 8.294], [4.958, 9.137, 1.025], [6.061, 5.372, 1.256], [8.695, 2.55, 7.442], [9.191, 4.97, 0.315], [10.652, 9.957, 4.559], [4.51, 3.462, 10.762], [8.838, 5.111, 6.072], [9.355, 2.495, 5.152], [5.596, 8.479, 5.177], [1.317, 1.975, 8.66], [0.376, 0.686, 1.62], [7.406, 7.233, 6.669], [3.395, 3.895, 7.853], [5.229, 0.083, 4.562], [4.305, 5.944, 9.879], [9.917, 10.532, 8.375], [7.07, 10.46, 0.238], [7.742, 9.033, 9.026], [4.837, 0.814, 0.644], [3.457, 2.571, 5.461], [4.95, 10.113, 9.457], [6.585, 6.424, 3.766], [5.812, 1.826, 6.44], [2.166, 10.12, 8.11], [1.513, 9.253, 1.426], [2.957, 6.68, 1.187], [0.409, 0.613, 6.563], [2.428, 3.451, 2.048], [0.867, 3.224, 6.164], [6.746, 6.279, 9.108], [5.039, 7.755, 7.905], [0.857, 10.506, 10.323], [3.004, 8.439, 6.328], [7.104, 0.621, 8.33], [5.453, 3.013, 2.498], [0.177, 5.765, 6.6], [1.074, 1.868, 3.717], [8.459, 10.818, 6.035], [3.525, 8.811, 3.331], [10.196, 4.14, 8.54], [5.267, 4.077, 4.669], [4.54, 10.228, 7.018], [2.057, 4.58, 9.979], [10.865, 3.047, 0.084], [4.139, 1.658, 8.804], [7.289, 3.845, 9.897], [0.604, 6.773, 10.769], [10.848, 8.331, 6.746], [7.081, 1.938, 4.375], [2.596, 10.885, 5.186], [7.867, 4.08, 3.091], [9.121, 7.701, 4.911], [8.829, 1.647, 10.151], [3.74, 1.365, 3.085], [2.806, 5.731, 5.755], [10.196, 3.232, 2.582], [1.173, 7.585, 4.494]], "Si": [[5.429, 10.362, 0.083], [6.166, 6.676, 7.578], [0.189, 10.177, 0.889]], "Ta": [[2.419, 6.423, 10.163], [5.765, 4.866, 10.456], [2.764, 2.856, 9.435], [9.249, 3.495, 10.016], [4.019, 4.43, 6.204], [8.429, 10.818, 9.537], [3.927, 2.303, 1.462], [0.778, 2.502, 1.704], [10.04, 3.767, 6.642], [5.129, 1.986, 4.329], [1.52, 7.143, 6.384], [3.622, 8.917, 8.373], [1.674, 1.624, 5.358], [10.52, 8.209, 3.713], [3.21, 8.487, 1.47], [4.023, 9.611, 5.018]], "Ti": [[5.311, 0.693, 7.893], [9.389, 6.78, 6.682], [8.167, 7.445, 9.597], [8.757, 2.483, 3.403], [10.044, 6.452, 0.837], [7.768, 1.571, 6.202], [10.168, 10.167, 6.257], [6.28, 4.754, 3.079], [8.337, 10.124, 1.819], [0.82, 0.196, 8.673], [7.132, 7.905, 4.539]]}}, "run_times": ["melt and quench on the learned potential PET-MAD-S 1.6 (with VASP's single points, to correct its pressure), 4 runs (102 atoms): 9,415 to 12,140 s each on 4 vCPUs (AMD EPYC).", "r²SCAN+rVV10 relaxation in VASP, 6 runs (98 to 102 atoms): 712 to 6,259 s each on 16 vCPUs (AMD EPYC).", "r²SCAN response to a field in VASP, 4 runs (98 to 102 atoms): 1,290 to 2,645 s each on 16 vCPUs (AMD EPYC, Intel Xeon).", "r²SCAN response to a field in VASP (again, by damped steps, as the Born charges had missed their sum rule) (102 atoms): 4,615 s on 16 vCPUs (AMD EPYC).", "r²SCAN+rVV10 force constants in VASP, 4 runs (98 to 102 atoms): 625 to 819 s each on 16 vCPUs (AMD EPYC, Intel Xeon).", "r²SCAN+rVV10 elastic constants in VASP, 6 runs (98 to 102 atoms): 1,041 to 2,154 s each on 16 vCPUs (AMD EPYC, Intel Xeon).", "HSE06 levels in VASP, 4 runs (98 to 102 atoms): 269 to 339 s each on 16 vCPUs (AMD EPYC, Intel Xeon).", "r²SCAN optical spectrum in VASP, 4 runs (98 to 102 atoms): 552 to 1,056 s each on 16 vCPUs (AMD EPYC, Intel Xeon).", "melt and quench on the learned potential PET-MAD-S 1.6, 2 runs (98 to 102 atoms): 3,954 to 16,449 s each on 4 vCPUs (AMD EPYC, Intel Xeon)."]}